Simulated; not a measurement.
{"property": "capture of carriers at a defect's level", "host": "wurtzite GaN", "formula": "GaN", "space_group": "P6_3mc", "defect": "an interstitial H", "symbol": "H_i", "level": "(0/-1)", "series": ["Capture at the levels of H_i in wurtzite GaN", "Capture at the (0/-1) level of H_i in wurtzite GaN, alone and with a neighbouring defect", "Capture at the (0/-1) level of interstitials in wurtzite GaN", "Capture at the (0/-1) level of interstitial H, in several hosts"], "method": "Every value is calculated by DFT, and not measured, in our plane-wave PAW DFT code. Each is under its method's name: the screened hybrid HSE06; DD-r²SCAN, which is r²SCAN with a share of 1/ε∞ = 0.184 of unscreened exact exchange; the middle-range hybrid HISS; or plain r²SCAN, whose gap is too narrow. The cell has 156 sites, on r²SCAN's lattice, with one mean-value k-point and smooth cutoffs centred on 480 eV (HSE06 and HISS) and 510 eV (DD-r²SCAN and r²SCAN). Each charge's start came from a search of many sites, shapes and spins in r²SCAN and HSE06, on an earlier build. HSE06 relaxed those starts. To find two states that a downhill path joins, one charge's structure is then given the other charge and relaxed. Each method relaxed both states at those spins, and followed each along the line through the minima, with closed shells kept unpolarised. Lower electronic states were searched for at both minima's structures, and not at the other points. The points take a looser SCF tolerance than the default, which moved a test's energy by under 0.2 meV. Where the carrier leaves its orbital on the defect, the difference of the two curves is extended as a straight line. Levels have Kumagai and Oba's correction (Phys. Rev. B 89, 195205), and count from that method's own band edges. The ions beyond the cell are added, as a second vibration that a point charge displaces, to the relaxation energies, Huang–Rhys factors, light, barriers and cross-sections. Cross-sections follow Alkauskas, Yan and Van de Walle (Phys. Rev. B 90, 075202), on each method's anharmonic curves. All take HSE06's electron–phonon coupling with the bands within 26 meV of the edge, uncorrected for the cell's charge, and a point charge's Sommerfeld factor at HSE06's harmonic mean mass. That analysis is by our own code. There is no spin–orbit coupling, dispersion term, vibrational entropy or narrowing of the gap by vibrations.", "lab_check": {"result": "This kind missed most of the marks that were set before it was compared with measurements. Only its levels passed. The figures are HSE06's, mostly for Si, Ge and GaN, and no gate oxide or silicon nitride was checked.", "levels": "Passed in HSE06 and DD-r²SCAN, and missed in the other two. 55 of 57 were found, and missed by 0.13 eV on average (10% of the gap), and by up to 0.67. DD-r²SCAN's missed by 0.13, HISS's by 0.18 and r²SCAN's by 0.28. Differences within a host missed by 0.14 eV, which is 90% of their mean size, though those over 0.2 eV had the right sign in 93% of pairs. The only three in oxides (Ga₂O₃ and ZnO) were all about 0.4 eV too shallow (34 to 71% of their depth). HSE06's gaps of GaN and AlN are 8% too narrow, and the other hybrids' 5 to 16% too wide. Oxides' gaps may be further off.", "relaxation_energies": "Missed. 20 were too large by 0.17 eV on average (53% of the measured mean), as an offset and not a factor, and the other hybrids' were larger still. In GaN about 0.07 eV of that comes from how the measured ones are defined. Changes within a host were good to 28%, and those over 0.1 eV had the right sign in 96% of pairs. Ten phonon energies were 37% too low, largely as they leave out the ions beyond the cell.", "light": "Missed. All 16 energies were too low, by 0.45 eV on average (17%; DD-r²SCAN's missed by 12% and HISS's by 11%) and by up to 1.3 in ZnO, though changes over 0.2 eV within a host all had the right sign. Ten widths in GaN were within 11% on average, but their order was unreliable.", "cross_sections": "Missed badly. 30 of 44 got a value. The 16 that release under three times their relaxation energy were off by a median factor of 10, and by up to 10⁵. The other 14 were off by a median factor of about 6,000, and by up to 10¹⁰ or more, nearly all too low, as were all 7 at attractive centres.", "barriers": "Missed. The cross-sections' own had a value for only 11, which missed by 0.02 eV on average, or as much as their size. Of the 16 classical barriers on the curves, 8 were under 0.1 eV, and the rest were 0.12 to 2.3 eV. So a high barrier or a small cross-section here doesn't show that the real capture is slow."}, "known_error": "A random sample, of 69 levels of 25 defects, was repeated in HSE06 in a cell about twice as large, at one k-point. In gaps over 2 eV the levels moved by 0.3% of the gap on average, the relaxation energies by 1.5% of their mean and the barriers by 5% of theirs. In narrower gaps those were 1.3%, 7% and 27%, the last mostly in a few cases. Cross-sections typically moved under twofold, but at worst by over 10⁵ (in Ge). By the later, fuller set of those repeats, about one in nine distances between the minima, and one in seven Huang–Rhys factors, moved by 10% or more. Searching 26 crossings in all coordinates changed their barriers by about 20% of their mean, and lowered 5 by over 0.1 eV. In a small cell, VASP's HSE06 repeated 172 sums of the two relaxation energies to 0.3% of their mean in the wider gaps, and to 0.5% in the narrower. In one more it ended in another electronic state, and was 55% higher. A barrier that rests on an extended curve is rough. Searching 61 defects again, with three times the random moves, found a lower state at 7 of their 183 stable charges (4%).", "definitions": "Q is the mass-weighted distance along the straight line from the higher charge's minimum (x = 0) to the lower's (x = 1). A charge's relaxation energy is its energy at the other's structure above its own minimum. Its phonon energy is from the cell's curvature along Q about that minimum, and its Huang–Rhys factor counts the phonons in its relaxation. A barrier on the curves is the least classical energy at which the two states meet, with the carrier at its band's edge. Tunnelling or a crossing off the line can make a real activation energy far lower, and a repulsive centre's field adds to it. Marcus's is (released − λ)²/4λ, for the mean relaxation energy λ, where the two are within twofold. A capture is inverted if it releases more than the final charge's relaxation energy. Light's energies are vertical ones, between the level and that band's edge. They're given where they lie in the gap and both charges keep the carrier on the defect, and don't show that it glows. A width is at half height, for a Gaussian. It takes one vibration along the line for all those in the cell, and so is narrower than they would give wherever soft and stiff ones both take part. A cross-section is for direct capture by many phonons alone, into one final structure, and is the coefficient over √(3kT/m), with the density-of-states mass. It leaves out capture through excited or hydrogen-like states, other vibrations, Auger capture and light, so a real one can be far larger. The carrier is taken to be in its band, though many oxides trap holes by themselves. A host's atom between the sites, with an empty site beside it, has sometimes just swung aside by about 1 Å, with its bonds whole. A small v is a vacancy.", "band_gap_eV": {"HSE06": 3.21, "DD-r²SCAN": 3.69, "HISS": 4.06, "r²SCAN": 2.36}, "level_above_valence_band_eV": {"HSE06": 2.01, "DD-r²SCAN": 2.25, "HISS": 2.4, "r²SCAN": 1.48}, "distance_between_the_minima_u½Å": {"HSE06": 2.13, "DD-r²SCAN": 2.21, "HISS": 2.21, "r²SCAN": 2.1}, "longest_move_of_an_atom_Å": {"HSE06": 0.23, "DD-r²SCAN": 0.23, "HISS": 0.25, "r²SCAN": 0.19}, "part_of_each_relaxation_energy_from_ions_beyond_the_cell_eV": 0.14, "states": [{"charge": 0, "net_spin_μB": 1, "structure_in_HSE06": "One H lies between the sites, with 3 Ga at 2.04 to 2.05 Å and 6 N at 2.14 to 2.43 Å.", "relaxation_energy_eV": {"HSE06": 0.88, "DD-r²SCAN": 0.92, "HISS": 1.03, "r²SCAN": 0.76}, "phonon_energy_meV": {"HSE06": 37, "DD-r²SCAN": 37, "HISS": 39, "r²SCAN": 35}, "Huang_Rhys_factor": {"HSE06": 21.0, "DD-r²SCAN": 23.0, "HISS": 24.0, "r²SCAN": 19.0}}, {"charge": -1, "net_spin_μB": 0, "structure_in_HSE06": "One H lies between the sites, with 3 Ga at 1.83 Å.", "relaxation_energy_eV": {"HSE06": 1.06, "DD-r²SCAN": 1.12, "HISS": 1.23, "r²SCAN": 0.94}, "phonon_energy_meV": {"HSE06": 44, "DD-r²SCAN": 43, "HISS": 45, "r²SCAN": 41}, "Huang_Rhys_factor": {"HSE06": 23.0, "DD-r²SCAN": 24.0, "HISS": 26.0, "r²SCAN": 21.0}}], "electron_capture": {"reaction": "H_i(0) + e⁻ → H_i(-1)", "centre": "neutral", "energy_released_eV": {"HSE06": 1.2, "DD-r²SCAN": 1.44, "HISS": 1.66, "r²SCAN": 0.88}, "barrier_on_the_curves_eV": {"HSE06": 0.0, "DD-r²SCAN": 0.02, "HISS": 0.04, "r²SCAN": 0.0}, "Marcus's_barrier_eV": {"HSE06": 0.01, "DD-r²SCAN": 0.04, "HISS": 0.06, "r²SCAN": 0.0}, "emitted_light_eV": {"HSE06": 0.14, "DD-r²SCAN": 0.32, "HISS": 0.43}, "absorbed_light_that_frees_the_carrier_eV": {"HSE06": 2.08, "DD-r²SCAN": 2.37, "HISS": 2.69, "r²SCAN": 1.65}, "direct_multiphonon_cross_section_at_300_K_cm²": {"HSE06": 5.5e-14, "DD-r²SCAN": 3.8e-14, "HISS": 2.5e-14, "r²SCAN": 5.7e-14}, "its_range_among_the_hybrids_in_decades": 0.3, "in_HSE06": {"coupling_eV_per_u½Å": 0.11, "coupling_taken_at": "H_i(-1)", "Sommerfeld_factor_at_300_K": 1.0, "coefficient_at_300_K_cm³_per_s": 1.4e-06, "cross_section_cm²": {"150 K": 8.3e-14, "450 K": 4.1e-14}, "its_activation_energy_near_300_K_eV": -0.02}}, "hole_capture": {"reaction": "H_i(-1) + h⁺ → H_i(0)", "centre": "attractive", "energy_released_eV": {"HSE06": 2.01, "DD-r²SCAN": 2.25, "HISS": 2.4, "r²SCAN": 1.48}, "barrier_rests_on_an_extended_curve_in": "r²SCAN", "Marcus's_barrier_eV": {"HSE06": 0.28, "DD-r²SCAN": 0.36, "HISS": 0.36, "r²SCAN": 0.12}, "emitted_light_eV": {"HSE06": 1.13, "DD-r²SCAN": 1.32, "HISS": 1.37, "r²SCAN": 0.72}, "its_width_at_0_K_eV": {"HSE06": 0.44, "DD-r²SCAN": 0.45, "HISS": 0.48, "r²SCAN": 0.41}, "absorbed_light_that_frees_the_carrier_eV": {"HSE06": 3.07, "DD-r²SCAN": 3.37, "HISS": 3.62}, "doubts_on_the_cross_section": "The coupling along the line is very weak, as it is where symmetry forbids it, so other vibrations, or a band just past the edge, may carry the capture. An attractive centre often captures much faster through its hydrogen-like states.", "direct_multiphonon_cross_section_at_300_K_cm²": {"HSE06": 3.8e-21, "DD-r²SCAN": 1.4e-22, "HISS": 1.7e-22, "r²SCAN": 9.3e-19}, "its_range_among_the_hybrids_in_decades": 1.4, "in_HSE06": {"coupling_eV_per_u½Å": 0.001, "coupling_taken_at": "H_i(0)", "Sommerfeld_factor_at_300_K": 12.0, "coefficient_at_300_K_cm³_per_s": 3.8e-14, "cross_section_cm²": {"150 K": 2.4e-21, "450 K": 9.8e-21}, "its_activation_energy_near_300_K_eV": 0.04}}, "agreement_between_methods": {"the_level_lies": {"in the gap's upper half": "HSE06, DD-r²SCAN, HISS and r²SCAN"}, "the_lower_barrier_on_the_curves_is": {"the electron's": "HSE06, DD-r²SCAN, HISS and r²SCAN"}, "the_electron's_capture_is": {"inverted": "HSE06, DD-r²SCAN and HISS", "not inverted": "r²SCAN"}, "the_hole's_capture_is": {"inverted": "HSE06, DD-r²SCAN, HISS and r²SCAN"}, "range_of_λ_among_the_hybrids_as_percent_of_its_mean": 15}, "atoms_in_HSE06": {"orbital_that_takes_the_carrier": "By Löwdin's projections at x = 0.5 and one k-point, which can make like atoms differ, it has 41% on H1 (mostly s), 6% on N4 (mostly p), 6% on N6 (mostly p), 6% on N5 (mostly p), 5% on N2 (mostly p) and 5% on N1 (mostly p), and 3% on the half of the atoms that is furthest from the defect.", "bonds_and_near_distances_that_change_most_Å_from_0_to_-1": ["Ga1–H1 2.045 → 1.830", "Ga3–H1 2.046 → 1.832", "Ga2–H1 2.046 → 1.834", "Ga3–N8 1.948 → 2.028", "Ga1–N7 1.949 → 2.028", "Ga2–N9 1.949 → 2.028"], "columns": "atom | place at x = 0, in Å from the defect's middle | move to x = 1, in Å | moments at x = 0 and 1, in μB | Bader charges likewise", "nearest_atoms": ["H1 | 0.00 0.00 0.00 | 0.00 0.00 -0.23 | 0.36 0.00 | -0.11 -0.59", "Ga1 | 0.00 1.83 -0.91 | 0.00 -0.12 0.04 | 0.05 0.00 | 1.68 1.69", "Ga2 | 1.58 -0.92 -0.91 | -0.10 0.06 0.04 | 0.05 0.00 | 1.68 1.69", "Ga3 | -1.58 -0.92 -0.91 | 0.10 0.06 0.04 | 0.05 0.00 | 1.68 1.69", "N1 | 1.61 -0.93 1.06 | 0.03 -0.02 0.04 | 0.07 0.00 | -1.67 -1.68", "N2 | 0.00 1.86 1.06 | 0.00 0.03 0.04 | 0.07 0.00 | -1.67 -1.68", "N3 | -1.61 -0.93 1.06 | -0.03 -0.01 0.04 | 0.07 0.00 | -1.67 -1.68", "N4 | -1.61 0.93 -1.57 | -0.05 0.03 -0.05 | 0.04 0.00 | -1.67 -1.69", "N5 | 1.61 0.93 -1.57 | 0.05 0.03 -0.05 | 0.04 0.00 | -1.68 -1.69", "N6 | 0.00 -1.86 -1.57 | 0.00 -0.06 -0.05 | 0.04 0.00 | -1.67 -1.69", "Ga4 | 1.60 0.92 1.69 | -0.02 -0.01 -0.01 | 0.01 0.00 | 1.69 1.69", "Ga5 | 0.00 -1.84 1.69 | 0.00 0.02 -0.01 | 0.01 0.00 | 1.69 1.69", "Ga6 | -1.60 0.92 1.69 | 0.02 -0.01 -0.01 | 0.01 0.00 | 1.69 1.69", "N7 | 0.00 3.67 -1.54 | 0.00 -0.04 0.02 | 0.00 0.00 | -1.69 -1.68", "N8 | -3.18 -1.84 -1.55 | 0.03 0.02 0.01 | 0.00 0.00 | -1.69 -1.68", "N9 | 3.18 -1.84 -1.54 | -0.03 0.02 0.02 | 0.00 0.00 | -1.69 -1.68"]}, "curves_in_HSE06": {"columns": "x | Q in u½Å | the cell's energy in eV above its own minimum, of H_i(0) | of H_i(-1). Brackets mark a point that the curve leaves out, as one charge's electrons are changing their state there or before it, and a dash one that wasn't obtained.", "points": ["-1.86 | -3.96 | 2.590 | (4.952)", "-1.36 | -2.89 | 1.396 | (3.774)", "-0.89 | -1.89 | 0.600 | (2.722)", "-0.43 | -0.92 | 0.142 | 1.740", "0.00 | 0.00 | 0.000 | 0.916", "0.25 | 0.53 | 0.047 | 0.534", "0.50 | 1.06 | 0.187 | 0.245", "0.75 | 1.60 | 0.418 | 0.063", "1.00 | 2.13 | 0.739 | 0.000", "1.38 | 2.93 | 1.388 | 0.150", "1.75 | 3.72 | 2.232 | 0.609", "2.12 | 4.52 | (3.258) | 1.407", "2.51 | 5.35 | – | 2.603"]}, "host_crystal": {"primitive_cell_Å": ["3.1839 0.0000 0.0000", "-1.5920 2.7574 0.0000", "0.0000 0.0000 5.1846"], "supercell_matrix": [[3, -1, 1], [-2, -3, 2], [1, -2, -2]], "nearest_image_Å": 12.6, "means_over_directions_in_r²SCAN": {"optical_permittivity": 5.43, "static_permittivity": 9.95, "mean_longitudinal_optical_phonon_meV": 91}, "masses_of_one_band_and_valley_in_HSE06": {"electron": {"density_of_states": 0.2, "harmonic_mean": 0.2}, "hole": {"density_of_states": 1.4, "harmonic_mean": 0.51}}}, "notes_on_the_results": {"notes_with_values_in_HSE06_unless_they_name_another_method": ["H_i(0) is never the lowest charge (a negative U), by at least 0.82 eV: +1 and -1 are equal at 2.83 eV from the valence band's edge."]}, "run_times": ["HSE06 relaxation and search for lower electronic states in our DFT code, 3 runs (157 atoms): 19 to 29 s each on one H200.", "HSE06 in our DFT code: both charges' relaxations, the points of both curves, and the searches for lower electronic states (157 atoms): 164 s on one H200.", "HSE06 relaxation of the perfect supercell, and band edges in the primitive cell, in our DFT code (156 atoms): 19 s on one H200.", "HSE06 electron–phonon couplings with the band edges in our DFT code (157 atoms): 106 s on one H200.", "DD-r²SCAN in our DFT code: both charges' relaxations, the points of both curves, and the searches for lower electronic states (157 atoms): 194 s on one H200.", "DD-r²SCAN relaxation of the perfect supercell, and band edges in the primitive cell, in our DFT code (156 atoms): 17 s on one H200.", "HISS in our DFT code: both charges' relaxations, the points of both curves, and the searches for lower electronic states (157 atoms): 207 s on one H200.", "HISS relaxation of the perfect supercell, and band edges in the primitive cell, in our DFT code (156 atoms): 28 s on one H200.", "r²SCAN in our DFT code: both charges' relaxations, the points of both curves, and the searches for lower electronic states (157 atoms): 446 s on 32 vCPUs (AMD EPYC).", "r²SCAN relaxation of the perfect supercell, and band edges in the primitive cell, in our DFT code (156 atoms): 12 s on one H200."]}